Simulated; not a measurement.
{"formula": "NaGaSbH", "space_group": "P3m1", "property": "effective masses", "method": {"name": "r²SCAN without spin–orbit coupling or phonons, as the bare bands' conductivity masses, averaged over each edge's carriers at 300 K", "program": "The DFT code and BoltzTraP2 26.3.1", "known_error": "In our tests against HSE06 with spin–orbit coupling, r²SCAN's mean masses were 8% off for the electrons of 12 semiconductors and 13% off for the holes of nine, which were mostly too light."}, "notes": ["A carrier's mass is the harmonic mean over directions.", "The distance to the next band is the least at one k-point, among the states within 0.1 eV of the edge.", "Spin–orbit coupling on its heavy atoms can change the masses markedly.", "Spin–orbit coupling splits a degenerate valence top, and can make the holes' density-of-states mass lighter.", "Coordinates of k are in the reciprocal axes of the conventional cell.", "The remaining notes are on the crystal's structure and ground state.", "The gap in r²SCAN is typically 20 to 30% too narrow, by our tests.", "With spin–orbit coupling a gap in r²SCAN is usually too narrow, so it needn't be nearer the real one than the gap without."], "values": {"electron_mass_mₑ": 0.25, "electron_masses_by_direction_mₑ": {"in the ab plane": 0.2, "along c": 0.44}, "electron_density_of_states_mass_mₑ": 0.99, "effective_density_of_conduction_states_at_300_K_per_cm3": 2.5e+19, "conduction_bottom_at": "near k = (0.4, 0, 0.14)", "distance_to_the_next_conduction_band_eV": 1.28, "hole_mass_mₑ": 0.38, "hole_masses_by_direction_mₑ": {"in the ab plane": 0.26, "along c": 8.8}, "hole_density_of_states_mass_mₑ": 1.2, "effective_density_of_valence_states_at_300_K_per_cm3": 3.4e+19, "valence_top_at": "A", "distance_to_the_next_valence_band_eV": 0.0}, "structure": {"cell": {"a": 4.246, "c": 5.525}, "sites": [["Na", "1a", 0, 0, 0], ["Ga", "1b", "1/3", "2/3", 0.4029], ["Sb", "1c", "2/3", "1/3", 0.5816], ["H", "1b", "1/3", "2/3", 0.1083]], "relaxed_in": "r²SCAN", "starting_structure": "a calculated one, made by putting other elements into a structure from the Materials Project or the Crystallography Open Database and relaxing it with the learned potential PET-OMat"}, "ground_state": {"method": "r²SCAN", "program": "dft", "energy_above_hull_meV_per_atom": 15, "magnetic_order": "none"}, "notes_on_the_results": {"notes": ["Two bands meet at the valence top, to within 5 meV.", "The remaining notes are on the crystal's structure and ground state.", "The crystal lies 15 meV per atom above another structure of this formula, one from Alexandria in space group R-3m."]}, "run_times": {"this_property": ["r²SCAN single point with band energies, 6 runs (4 atoms, 108 k-points): from 7 s (bands at 94 k-points) to 21 s (bands at 320 k-points) on 4 vCPUs (Intel Xeon), summing to 74 s.", "BoltzTraP2, band interpolation and Boltzmann transport (4 atoms, 4 bands, 563 irreducible k-points): 10 s on 4 vCPUs (Intel Xeon).", "Together these used 5.6 vCPU-minutes."]}}